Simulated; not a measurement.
{"formula": "Mn2RuIr", "space_group": "P4/mmm", "property": "Mössbauer parameters", "of": {"nucleus": "193Ir"}, "method": {"name": "r²SCAN", "program": "dft", "known_error": "These runs use the DFT code's usual PAW data, as the ground state did."}, "notes": ["The hyperfine field rests on the calculated magnetic order, leaves out its orbital and dipolar parts, which can be as large, and isn't given as a value. It has hardly been tested at this nucleus, and may be several times off.", "Spin–orbit coupling is left out, which can move the gradients at and beside Ir. In our tests it moved some heavy elements' by next to nothing, and Bi's in Bi₂Se₃ by over half.", "The gradients are those of the magnetic state, whose order, uneven filling of the orbitals or slight distortion can give a site a gradient or an asymmetry that the structure's symmetry forbids.", "The remaining notes are on the crystal's structure and ground state.", "r²SCAN can give a metal moments that are too large, or that the real one lacks, and can choose the wrong order.", "r²SCAN's large moments on Mn made several metals' volumes over 5% too large in our tests."], "caution": "The crystal's structure or ground state is in some doubt; see the notes after the results.", "structure": {"cell": {"a": 3.846, "c": 3.631}, "sites": [["Mn", "2e", 0, 0.5, 0.5], ["Ru", "1a", 0, 0, 0], ["Ir", "1c", 0.5, 0.5, 0]], "relaxed_in": "r²SCAN", "starting_structure": "a calculated one from the Open Quantum Materials Database"}, "values": {"sites": {"Ir": {"isomer_shift_mm_per_s": 1.21, "quadrupole_splitting_mm_per_s": 1.29, "Vzz_1e21_V_per_m2": 8.37, "asymmetry": 0, "Vzz_axis": "along c", "contact_hyperfine_field_T": null}}}, "ground_state": {"method": "r²SCAN", "program": "dft", "energy_above_hull_meV_per_atom": null, "magnetic_order": "antiferromagnetic"}, "notes_on_the_results": {"notes": ["The parameters are for atoms at rest. Velocities are for the γ ray of 73 keV. The splitting has the sign of eQVzz, for the ground level's tabulated quadrupole moment Q of +751 mb (Stone, IAEA, INDC(NDS)-0833, 2021).", "At Ir the calculation gives a contact hyperfine field of zero.", "By Löwdin's projections in the DFT code, Ir's d orbitals hold 8.01 electrons, and dxy + dx²−y² − (dxz + dyz)/2 − dz² is −0.09, with z along the axis of Vzz. These counts move charge from anions to cations, so they compare only between sites with like neighbours, and to about 0.03 electron. A positive imbalance makes Vzz more positive, but uneven p orbitals, which aren't counted, often outweigh it.", "The isomer shift is against Ir metal, from the density at the nucleus by a straight line that is fitted to the measured shifts of 7 sites. So few sites make the known error itself unsure, and five of them are complex ions, which we calculated in salts of our own choice.", "The remaining notes are on the crystal's structure and ground state.", "The crystal's relaxation moved far from the starting structure.", "The crystal's relaxation began in space group Pmm2 with 4 atoms in the primitive cell, and ended within 0.03 Å of the higher symmetry of space group P4/mmm.", "We don't give the energy above the hull, which is in doubt."]}, "run_times": {"this_property": ["r²SCAN single point with electric field gradients (4 atoms, 18,522 k-points, spin-polarised): 3.8 min on 16 vCPUs (Intel Xeon).", "r²SCAN single point with electric field gradients on a coarser k-mesh as a check (4 atoms, 7,200 k-points, spin-polarised): 5.3 min on 4 vCPUs (Intel Xeon).", "r²SCAN single point (4 atoms, 3,744 k-points, spin-polarised): 34 s on 16 vCPUs (AMD EPYC).", "Together these used 90 vCPU-minutes."]}}